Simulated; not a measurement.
{"subject": "Segregation of F as an interstitial to the coincidence interface of tetragonal MoSi2(110) with bcc Ta(110)", "series": ["Guests as interstitials at the coincidence interface of tetragonal MoSi2(110) with bcc Ta(110), in which the guest changes", "F as an interstitial at the interfaces of MoSi2 (C11b), in which the other material or the faces that meet changes"], "method": "Plane-wave PAW r²SCAN, at a cutoff of 570 eV, with no spin–orbit coupling, zero-point energy or entropy. The periodic cell has 164 sites and one guest for every 1.06 nm² of the interface, 9.1 Å from its images. Its size is fixed, and its second interface, whose atoms are held, is 13.6 Å away across the MoSi2. The learned potential PET-MAD proposed forms at the interface from 66 starts. r²SCAN relaxed 6 of those forms, mostly the likeliest to be lowest. The perfect crystal, in a cell of 81 sites, was searched likewise. Throughout, the perfect crystal included, the guest is an added atom. It may prefer another sort of site, which isn't compared here. A guest beside a vacancy wasn't tried, and a large one may lie lower there. Nor was it tried on the sites of the Ta or inside that, where it may lie lower. Relaxations ran to 0.015 eV/Å, looser than the program's default, on 4 k-points with a Gaussian smearing of 0.25 eV. Each energy is a single point on 22 k-points, at a smearing of 0.15 eV, with a search for lower electronic states, extrapolated to no smearing. In those the program solves a few k-points and interpolates to the rest, which isn't its default, and the search's trials take a coarser mesh. The other cells' meshes are about as dense. The other methods are such single points on r²SCAN's lowest structures, scaled to their own volume of MoSi2: PBEsol (510 eV, lengths × 0.9978) and RPBE (510 eV, lengths × 1.0101). Neighbours are an element's atoms up to 1.25 times as far as its nearest. A segregation energy is a form's energy less that of the guest's lowest form in the perfect crystal, so a negative one means that the interface binds it. The perfect crystal's lowest form was also relaxed in r²SCAN in a cell of 432 sites. That changes its lowest energy by -0.17 eV in r²SCAN, -0.16 eV in PBEsol and -0.16 eV in RPBE, and the segregation energies count from there. Whether the guest would dissolve or precipitate isn't tested.", "known_errors": "In our tests on 6 cases at interfaces, twice the area moved the lowest segregation energy by 0.04 eV on average (8% of the mean size, and at most 0.11 eV), and the change in the work of separation by 0.07 eV on average (8% of the mean size, and at most 0.18 eV). Harder searches on other potentials found a form over 0.05 eV lower, in the bulk or at the interface, in none of 20 random cases, and on the faces in 4 of 20. None of those tests had a compound wire or SiO2. An added guest in a conducting compound has many forms. In MoSi2 and WSi2 a defect's energy can converge slowly with the cell's size. So a weak binding's sign may differ at a lower coverage. ", "lab_check": "Too few measurements could be compared to pass or fail our segregation energies at interfaces. Against the only one, a loosely measured enthalpy at Al's interface with Al₂O₃, r²SCAN bound the guest too weakly, by 57% of the measured size.", "clean_interface": {"method": "r²SCAN", "surface_cells_of_wire_and_partner": [3, 7], "angle_between_their_shortest_lattice_vectors_deg": 24.7, "wire_strain_percent": 0, "partner_principal_strains_percent": [1.4, -3.1], "wire_thickness_A": 13.6, "partner_thickness_A": 9.4, "wire_atoms_in_a_full_layer": 18, "wire_atoms_added_at_the_interface": 0, "wires_outer_layers": [{"atoms": 18, "spacing_from_the_partners_first_layer_A": 2.33}], "pairs_across_the_interface": {"Mo-Ta": {"shortest_A": 2.72, "within_3.89_A": {"pairs_per_nm2": 18.8, "mean_A": 3.07}}, "Si-Ta": {"shortest_A": 2.63, "within_3.37_A": {"pairs_per_nm2": 26.4, "mean_A": 2.77}}}, "work_of_separation_J_m2": 4.39, "work_of_parting_one_layer_within_the_wire_J_m2": 3.89, "found_by": "learned potentials' searches over translations and the number of the wire's formula units, with the lowest forms relaxed in r²SCAN. The orientation and termination were chosen, and the interface was kept sharp."}, "in_the_perfect_crystal": [{"form": "interstitial", "r²SCAN": {"nearest_site_of_the_clean_cell_A": 0.96, "guest_to_neighbours_A": {"Si": [1.57], "Mo": [1.97]}, "guest_Voronoi_volume_A3": 10.6, "largest_move_of_the_host_A": 0.62, "guest_Bader_charge_e": -0.98}}, {"form": "interstitial", "r²SCAN": {"nearest_site_of_the_clean_cell_A": 1.03, "guest_to_neighbours_A": {"Si": [1.68], "Mo": [2.13, 2.13]}, "guest_Voronoi_volume_A3": 10.2, "largest_move_of_the_host_A": 0.65, "guest_Bader_charge_e": -0.97, "above_the_lowest_eV": 0.08}}], "at_the_interface": [{"form": "interstitial, 1.5 Å from the plane, towards the Ta", "such_places_per_nm2": 1.88, "r²SCAN": {"nearest_site_of_the_clean_cell_A": 1.73, "guest_to_neighbours_A": {"Ta": [2.07, 2.07, 2.19, 2.3, 2.3]}, "guest_Voronoi_volume_A3": 11.8, "largest_move_of_the_host_A": 0.34, "guest_Bader_charge_e": -0.86, "segregation_energy_eV": -4.12}}, {"form": "interstitial, 1.6 Å from the plane, towards the Ta", "such_places_per_nm2": 3.77, "r²SCAN": {"nearest_site_of_the_clean_cell_A": 1.74, "guest_to_neighbours_A": {"Ta": [2.07, 2.08, 2.12, 2.3, 2.39]}, "guest_Voronoi_volume_A3": 12.0, "largest_move_of_the_host_A": 0.34, "guest_Bader_charge_e": -0.87, "segregation_energy_eV": -4.02}}, {"form": "interstitial, 1.4 Å from the plane, towards the Ta", "such_places_per_nm2": 3.77, "r²SCAN": {"nearest_site_of_the_clean_cell_A": 1.59, "guest_to_neighbours_A": {"Ta": [2.07, 2.1, 2.18, 2.28, 2.29]}, "guest_Voronoi_volume_A3": 11.7, "largest_move_of_the_host_A": 0.5, "guest_Bader_charge_e": -0.87, "segregation_energy_eV": -3.93}}, {"form": "interstitial, 1.6 Å from the plane, towards the Ta", "such_places_per_nm2": 3.77, "r²SCAN": {"nearest_site_of_the_clean_cell_A": 1.51, "guest_to_neighbours_A": {"Ta": [2.08, 2.09, 2.11, 2.28, 2.35]}, "guest_Voronoi_volume_A3": 11.9, "largest_move_of_the_host_A": 0.57, "guest_Bader_charge_e": -0.87, "segregation_energy_eV": -3.53}}], "lowest_form": {"segregation_energy_eV": {"r²SCAN": -4.12, "PBEsol": -4.01, "RPBE": -3.68}, "agreement": "The methods agree on the sign. In r²SCAN, PBEsol and RPBE the interface binds the guest. They span 0.44 eV, or 11% of the largest."}, "structure": {"about": "The lowest form at the interface, relaxed in r²SCAN, in Å, from the guest outwards. The interface is normal to z.", "cell": [[-4.539, 7.837, 0.0], [-9.013, -7.837, 0.0], [0.0, 0.0, 23.066]], "atoms": "F 0.00 0.00 0.00; Ta 1.72 1.11 -0.35; Ta -1.71 -1.11 -0.35; Ta 0.00 0.00 2.19; Ta -1.13 1.97 -0.37; Ta 1.13 -1.97 -0.37; Si 0.04 1.27 -2.68; Si -0.05 -1.27 -2.68; Ta 2.58 -1.10 2.07; Ta -2.58 1.10 2.07; Ta 0.30 2.82 2.07; Ta -0.30 -2.83 2.07; Mo 2.25 -0.06 -2.73; Mo -2.26 0.06 -2.73; Ta 2.91 1.71 2.14; Ta -2.91 -1.71 2.14; Ta -4.10 0.19 -0.31; Ta 4.11 -0.19 -0.31; Ta 1.82 3.79 -0.34; Ta -1.82 -3.79 -0.34; Si 2.31 2.50 -2.61; Si -2.31 -2.51 -2.60; Si 2.29 -2.69 -2.64; Si -2.30 2.69 -2.64; Mo 0.01 3.88 -2.74; Mo -0.01 -3.88 -2.74; Ta 1.44 0.86 4.46; Ta -1.44 -0.86 4.46; Ta -0.84 4.83 -0.34; Ta 0.84 -4.83 -0.34; Ta -1.13 1.95 4.41; Ta 1.13 -1.95 4.41; Ta -2.27 3.92 2.07; Ta -4.38 -2.56 -0.23; Ta 4.38 2.55 -0.23; Si 1.13 -0.66 -4.93; Si -1.14 0.66 -4.93; Si 4.51 1.27 -2.61; Si -4.52 -1.27 -2.61; Mo 1.13 1.94 -4.92; Mo -1.14 -1.94 -4.92; Si 4.55 -1.44 -2.57; Si -4.56 1.44 -2.57; Ta 5.48 0.56 2.12; Ta -5.48 -0.57 2.12; Ta 3.20 4.49 2.11; Ta -3.20 -4.49 2.11; Ta 4.02 -0.27 4.41; Ta -4.02 0.27 4.41; Ta 1.75 3.66 4.40; Ta -1.75 -3.66 4.40; Si 3.38 0.63 -4.90; Si -3.39 -0.64 -4.90; Si 1.14 -3.27 -4.92; Si -1.14 3.27 -4.92; Ta 0.61 5.61 2.11; Ta -0.61 -5.61 2.11; Si 2.26 5.20 -2.63; Si -2.26 -5.20 -2.63; Mo 3.41 -1.98 -4.92; Mo -3.41 1.97 -4.92; Mo 4.50 3.92 -2.68; Ta -0.84 4.76 4.42; Ta 0.84 -4.77 4.42; Ta 4.34 2.52 4.41; Ta -4.35 -2.52 4.41; Si 3.39 3.25 -4.90; Si -3.39 -3.25 -4.90; Si 1.12 4.56 -4.91; Si -1.13 -4.56 -4.91; Ta 2.07 6.47 -0.24; Ta -2.07 -6.48 -0.24; Ta 0.00 0.00 6.84; Mo 6.77 0.00 -2.67; Si 0.01 1.31 -7.17; Si -0.01 -1.31 -7.17; Ta 2.56 -1.03 6.82; Ta -2.57 1.03 6.82; Ta 0.29 2.88 6.82; Ta -0.30 -2.89 6.82; Si 5.66 -0.67 -4.88; Si -5.66 0.67 -4.88; Mo 2.26 0.00 -7.17; Mo -2.27 0.00 -7.17; Ta 2.92 1.78 6.81; Ta -2.92 -1.78 6.81; Mo 5.64 1.96 -4.88; Mo -5.64 -1.96 -4.88; Si 2.24 2.61 -7.17; Si -2.25 -2.61 -7.17; Si 2.28 -2.61 -7.17; Si -2.28 2.60 -7.17; Ta 2.06 6.44 4.41; Ta -2.06 -6.44 4.41; Mo -0.01 3.92 -7.17; Mo 0.00 -3.92 -7.17; Ta 2.27 -3.92 6.84; Si 4.51 -1.31 -7.16; Si -4.52 1.31 -7.16; Si 4.53 1.31 -7.16; Si -4.53 -1.31 -7.16; Ta 5.47 0.59 6.73; Ta -5.47 -0.59 6.73; Ta 3.20 4.51 6.73; Ta -3.20 -4.51 6.73; Ta 0.65 5.70 6.81; Ta -0.65 -5.70 6.81; Si 2.26 5.23 -7.16; Si -2.26 -5.23 -7.16; Si 1.16 -0.73 9.13; Si -1.16 0.72 9.13; Mo 4.50 3.92 -7.16; Mo 1.15 1.90 9.21; Mo -1.15 -1.90 9.21; Si 1.14 -0.65 -9.43; Si -1.15 0.65 -9.43; Mo 1.13 1.96 -9.42; Mo -1.13 -1.96 -9.42; Si 3.44 0.50 9.05; Si -3.44 -0.51 9.05; Si -1.11 3.19 9.13; Si 1.11 -3.19 9.13; Mo 6.77 0.00 -7.16; Mo 3.42 -2.02 9.21; Mo -3.42 2.02 9.21; Si 3.38 0.65 -9.43; Si -3.38 -0.65 -9.43; Si -1.13 3.27 -9.43; Si 1.12 -3.27 -9.43; Si 1.17 4.42 9.05; Si -1.17 -4.42 9.05; Mo 3.40 -1.96 -9.42; Mo -3.40 1.96 -9.42; Si 3.39 3.22 9.11; Si -3.39 -3.23 9.11; Si 1.11 4.57 -9.43; Si -1.11 -4.57 -9.43; Si 3.39 3.27 -9.43; Si -3.40 -3.27 -9.43; Si 5.66 -0.69 9.11; Si -5.66 0.69 9.11; Mo 5.64 1.96 9.15; Si 5.66 -0.65 -9.43; Si -5.67 0.64 -9.43; Mo 5.64 1.96 -9.43; Mo 3.37 5.88 9.15; Si 0.00 1.31 11.40; Si 0.00 -1.31 11.40; Mo 3.37 5.88 -9.43; Mo 2.27 -0.02 11.39; Mo -2.27 0.02 11.39; Si 2.26 2.59 11.38; Si -2.26 -2.59 11.38; Si 2.26 -2.61 11.40; Si -2.27 2.61 11.40; Mo 0.00 3.90 11.39; Mo 0.00 -3.90 11.39; Si 4.52 1.29 11.36; Si -4.52 -1.29 11.36; Si 4.53 -1.33 11.38; Si -4.53 1.32 11.38; Si 2.25 5.21 11.36; Si -2.26 -5.21 11.36; Mo 4.51 3.92 11.36; Mo 2.24 7.84 11.36"}, "run_times": ["relaxations with the learned potential PET-MAD, which propose the guest's sites, 2 runs (81 to 164 atoms): 161 to 580 s each on 16 vCPUs (AMD EPYC).", "r²SCAN relaxation, 24 runs (81 to 82 atoms): 83 to 227 s each on 8 vCPUs (AMD EPYC).", "r²SCAN single point, with a search for lower electronic states, in the DFT code, 5 runs (81 to 82 atoms): 350 to 1,269 s each on 8 vCPUs (AMD EPYC, Intel Xeon).", "PBEsol stresses of the perfect crystal, for its lattice, in the DFT code (3 atoms): 20 s on 16 vCPUs (AMD EPYC).", "PBEsol single point, with a search for lower electronic states, in the DFT code, 4 runs (81 to 82 atoms): 134 to 253 s each on 8 vCPUs (AMD EPYC).", "RPBE stresses of the perfect crystal, for its lattice, in the DFT code (3 atoms): 19 s on 16 vCPUs (AMD EPYC).", "RPBE single point, with a search for lower electronic states, in the DFT code, 4 runs (81 to 82 atoms): 151 to 245 s each on 8 vCPUs (AMD EPYC).", "r²SCAN relaxation, in which at least one calculation stopped for want of memory, 12 runs: 270 to 748 s each on 8 vCPUs (AMD EPYC, AMD EPYC 9755, Intel Xeon).", "r²SCAN relaxation, 9 runs (164 to 165 atoms): 284 to 2,182 s each on 16 vCPUs (AMD EPYC, Intel Xeon, Intel Xeon Platinum 8259CL).", "r²SCAN relaxation, 4 runs (164 to 433 atoms): 17 to 38 s each on one H100.", "r²SCAN single point, with a search for lower electronic states, in the DFT code, 5 runs (164 to 165 atoms): 1,279 to 1,695 s each on 16 vCPUs (AMD EPYC, Intel Xeon).", "PBEsol single point, with a search for lower electronic states, in the DFT code, 4 runs (164 to 433 atoms): 28 to 42 s each on one H100.", "RPBE single point, with a search for lower electronic states, in the DFT code, 4 runs (164 to 433 atoms): 26 to 42 s each on one H100.", "rev-vdW-DF2 stresses of the perfect crystal, for its lattice, in the DFT code (3 atoms): 36 s on 16 vCPUs (Intel Xeon).", "rev-vdW-DF2 single point, with a search for lower electronic states, in the DFT code, 2 runs (81 to 82 atoms): 183 to 249 s each on 8 vCPUs (AMD EPYC, Intel Xeon).", "r²SCAN single point, with a search for lower electronic states, in the DFT code, 2 runs (432 to 433 atoms): 63 to 85 s each on one H100.", "rev-vdW-DF2 single point, with a search for lower electronic states, in the DFT code, 2 runs (432 to 433 atoms): 29 to 45 s each on one H100."]}